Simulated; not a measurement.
{"formula": "LiO2", "space_group": "Pnnm", "property": "effective masses", "method": {"name": "r²SCAN without spin–orbit coupling or phonons, as the bare bands' conductivity masses, averaged over each edge's carriers at 300 K", "program": "The DFT code and BoltzTraP2 26.3.1", "known_error": "We have no test on magnets or on bands as narrow as its electrons', whose masses depend strongly on the functional, and whose real carriers often hop as small polarons."}, "notes": ["A carrier's mass is the harmonic mean over directions.", "The distance to the next band is the least at one k-point, among the states within 0.1 eV of the edge.", "The masses are averaged over magnetic domains.", "The moments are held in their order, which a real crystal may have lost at 300 K. Another order, even of nearly the same energy, can halve or double a heavy mass.", "The remaining notes are on the crystal's structure and ground state.", "r²SCAN can choose the wrong magnetic order, or give one to a crystal that really has none."], "caution": "Some of these results are doubtful; see the notes after them.", "values": {"electron_mass_mₑ": 3.3, "electron_masses_by_direction_mₑ": {"along c": 1.2, "along a": 24, "along b": 49}, "electron_density_of_states_mass_mₑ": 8.9, "effective_density_of_conduction_states_at_300_K_per_cm3": 6.7e+20, "distance_to_the_next_conduction_band_of_its_spin_eV": 0.0, "hole_mass_mₑ": 2.5, "hole_masses_by_direction_mₑ": {"along b": 1.3, "along a": 3.8, "along c": 5.6}, "hole_density_of_states_mass_mₑ": 3.0, "effective_density_of_valence_states_at_300_K_per_cm3": 1.3e+20, "distance_to_the_next_valence_band_of_its_spin_eV": 0.18}, "structure": {"cell": {"a": 4.052, "b": 4.835, "c": 2.741}, "sites": [["Li", "2a", 0, 0, 0], ["O", "4g", 0.1218, 0.4087, 0]], "relaxed_in": "r²SCAN", "starting_structure": "a calculated one from the Alexandria database"}, "ground_state": {"method": "r²SCAN", "program": "dft", "energy_above_hull_meV_per_atom": 40, "magnetic_order": "antiferromagnetic"}, "notes_on_the_results": {"notes": ["The gap of these bands, 0.39 eV, is well under HSE06's, 2.25, so their edges may be other states than the real ones, or have other shapes.", "The magnetic cell is twice as large as the crystal's primitive cell. That folds the bands, so the next band can be the same one, brought from another wavevector.", "The remaining notes are on the crystal's structure and ground state.", "In r²SCAN, a gap as narrow as this crystal's is often half the real one, or less."]}, "run_times": {"this_property": ["r²SCAN single point with band energies, 5 runs (12 atoms, 352 k-points, spin-polarised): from 8 s (bands at 260 k-points) to 23 s (bands at 301 k-points) on 16 vCPUs, summing to 73 s.", "BoltzTraP2, band interpolation and Boltzmann transport (12 atoms, 10 bands, 665 irreducible k-points): 13 s on 4 vCPUs (Intel Xeon).", "Together these used 20 vCPU-minutes."]}}